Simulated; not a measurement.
{"fragment": "PtF2", "formula": "PtF2", "face": "PtSi(011)", "about": "Part of a network of reactions for the thermal atomic layer deposition of PtSi on itself. The slab was cut from the crystal at rev-vdW-DF2's lattice (a = 5.657, b = 3.626, c = 5.967 Å), and is 8.2 Å thick, with its lowest 50% of atoms held and Si outermost. In rev-vdW-DF2 it had the lowest surface energy of 37 endings of 9 low-index faces that aren't polar, each in its smallest cell, at chemical potentials midway between those of the film's equilibria with its two neighbouring solids. In rev-vdW-DF2's tests of this slab with Cl, CO and an adatom, a finer k-mesh than the energies' moved an energy of adsorption by up to 0.02 eV (1.4%), and more held layers by 0.11 eV (9.7%), where the percentages are of those energies' mean size.", "method": "Plane-wave PAW DFT. rev-vdW-DF2 made the structures and vibrations, from starts that learned potentials proposed, and r²SCAN+rVV10, optB88-vdW and RPBE are single points on those structures. optB88-vdW is close kin to rev-vdW-DF2, so their agreement shows little, and RPBE has no dispersion, so it binds large fragments too weakly. A star marks what is adsorbed. Each fragment is alone in its cell on a clean face, where a film that grows is crowded and rough. Energies are electronic, with no zero-point energy unless they say so. The slab is Pt48Si48, with its lowest 48 atoms held, in a cell of 1.58 nm² by 25 Å, with a dipole correction. Its k-mesh is 2×2 shifted for structures and 2×2 shifted for energies, which are extrapolated from a Gaussian smearing of 0.2 eV. Each energy had a search for lower electronic states. rev-vdW-DF2's also tested for a magnet, and the other methods have spin only where it found one. Free molecules and solids were relaxed in rev-vdW-DF2 too, in cells and meshes of their own, and each method has one cutoff for them and the slab. Atoms count as bonded within 1.22 times the sum of their covalent radii plus 0.1 Å, and hollows of different stacking aren't told apart. Wavenumbers are with the slab held still, so by the reduced mass the stretch of a bond to one of its atoms is too low, by up to about half where that atom is much the lighter.", "search": "The learned potential PET-MAD relaxed 112 starts, which were made by docking it at random sites. It then tried 64 changes to the lowest. Another learned potential relaxed 144 more starts. DFT relaxed 4 of the proposed structures.", "known_errors": ["Against 9 binding energies of H, O and small molecules on Ru, Rh and Ir, derived from measurements, the mean absolute error was 0.33 eV (29% of the mean size) in rev-vdW-DF2, 0.49 (43%) in r²SCAN+rVV10, 0.33 (29%) in optB88-vdW and 0.29 (25%) in RPBE. In rev-vdW-DF2, all of them were too strong. RPBE's error is mostly that of NH₃ and two alkanes, which it binds too weakly or not at all. In rev-vdW-DF2, 7 differences between them of over 0.2 eV (0.61 on average) were 25% off, and 100% had the right sign. So rev-vdW-DF2 missed our pass mark (0.2 eV and 25%, with differences under 50% off and 85% right in sign). Trends between faces are barely tested. No measured case had a halogen, a precursor or a large ligand, or was on Mo or a compound.", "In all 26 whole reactions that were checked against tabulated enthalpies (of metal halides, carbonyls and RuO₄), all four methods put the way from the gaseous precursor to the film too far uphill, by a mean 1.6 to 1.9 eV a molecule (47% to 57% of the mean size). Their spread doesn't show this error, and how it's shared among the steps is unknown.", "A random 75 early fragments were searched again, about three times as hard and from another seed. In rev-vdW-DF2 that found a state over 0.1 eV lower (3% of a mean formation energy) in 6 of them, by at most 0.8 eV. The larger ones among them had had about 50 to 65 starts on PET-MAD, where later ones have 112."], "first_starts_that_became_something_else_on_PET-MAD": {"PtF* + F*": 54, "Pt* + 2 F*": 29}, "adsorption_energy_eV": {"reaction": "PtF2(g) → PtF2*", "unpaired_electrons_in_the_gas": 2, "rev-vdW-DF2": -3.46, "r²SCAN+rVV10": -3.6, "optB88-vdW": -3.48, "RPBE": -2.71, "range": "0.89 eV, 27% of their mean size (0.14 eV without RPBE)", "signs": "agree"}, "formation_energy_eV": {"reaction": "Pt(solid) + 2 HF(g) → PtF2* + H2(g)", "rev-vdW-DF2": 1.12, "r²SCAN+rVV10": 1.05, "optB88-vdW": 0.9, "RPBE": 1.16, "range": "0.26 eV, 25% of their mean size (0.22 eV without RPBE)", "signs": "agree"}, "desorption": {"about": "Whole, by detailed balance with an ideal gas, assuming that every collision sticks with no barrier, on 15 sites a nm². It may react sooner. The adsorbate's atoms vibrate harmonically on a rigid slab, with imaginary modes and those under 50 cm⁻¹ raised to that, which understates the entropy of what is loosely bound.", "°C": [200, 300, 400], "rev-vdW-DF2_zero_point_change_on_adsorbing_eV": 0.0, "free_energy_of_adsorption_at_10_Pa_eV": {"rev-vdW-DF2": [-2.29, -2.05, -1.82], "r²SCAN+rVV10": [-2.43, -2.19, -1.96], "optB88-vdW": [-2.3, -2.07, -1.83], "RPBE": [-1.53, -1.3, -1.06]}, "log10_rate_constant_per_s": {"rev-vdW-DF2": [-20.6, -14.3, -10.0], "r²SCAN+rVV10": [-22.2, -15.6, -11.0], "optB88-vdW": [-20.8, -14.5, -10.1], "RPBE": [-12.6, -7.7, -4.3], "range": [9.6, 7.9, 6.7], "range_without_RPBE": [1.6, 1.3, 1.0]}}, "in_rev-vdW-DF2": {"bonded": "Pt to 1 Pt and 2 Si", "bonds_to_the_slab_Å": {"Pt1–Si(s)": [2.35, 2.4], "Pt1–Pt(s)": [3.02]}, "own_bonds_Å": {"Pt1–F2": 1.96, "Pt1–F3": 1.99}, "bader_charge_e": -1.18, "bader_charges_e": {"Pt1": 0.05, "F2": -0.6, "F3": -0.62}, "work_function_eV": {"clean": 5.07, "with_it": 5.53}, "d_band_centre_of_the_bonded_atoms_when_clean_eV": -3.52, "largest_move_of_a_slab_atom_Å": 0.16, "wavenumbers_cm-1": "28 56 67 75 114 156 168 493 536", "poses_and_their_eV_above_it_on_the_structures_mesh": [["Pt to 1 Pt and 2 Si", 0.0], ["Pt to 1 Pt and 1 Si; F to 1 Si", 0.02]], "structure_Å": "Pt1 0.00 0.00 1.66; F2 1.80 -0.55 2.22; F3 -1.90 0.59 1.63; Pt(s) -1.15 0.30 -1.12; Si(s) 0.86 1.38 -0.03; Si(s) -0.28 -1.73 0.02"}, "doubts": ["Some of these results are doubtful; see the notes after them."], "notes_on_the_results": {"doubts": ["In DFT 2 of its 4 starts didn't stay whole, and the lowest of those became PtF* + F*, so this minimum may be a high and short-lived one, whose energy is no guide to how strongly the face binds it."]}, "run_times": ["a search for a fragment's poses with the learned potential PET-MAD (99 atoms): 566 s on 16 vCPUs (AMD EPYC).", "relaxations with a learned potential, and not DFT (99 atoms): 23 s on one shared H100.", "rev-vdW-DF2 relaxation of a slab, 5 runs (96 to 99 atoms): 43 to 512 s each on 16 vCPUs (AMD EPYC, Intel Xeon).", "rev-vdW-DF2 single point on a slab, with a search for lower electronic states, 4 runs (96 to 99 atoms): 25 to 671 s each on 16 vCPUs (AMD EPYC, Intel Xeon).", "r²SCAN+rVV10 single point on a slab, with a search for lower electronic states, 2 runs (96 to 99 atoms): 137 to 353 s each on 16 vCPUs (AMD EPYC, Intel Xeon).", "optB88-vdW single point on a slab, with a search for lower electronic states, 2 runs (96 to 99 atoms): 42 to 46 s each on 16 vCPUs (AMD EPYC).", "RPBE single point on a slab, with a search for lower electronic states, 2 runs (96 to 99 atoms): 25 to 80 s each on 16 vCPUs (AMD EPYC, Intel Xeon).", "rev-vdW-DF2 force constants of an adsorbate by finite differences in the DFT code (99 atoms): 447 s on 16 vCPUs (AMD EPYC)."]}